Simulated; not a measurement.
{"formula": "MgBeO2", "space_group": "Pna2_1", "property": "spontaneous polarisation and its reversal", "method": {"name": "r²SCAN, by the Berry phase along a path from a relaxed non-polar structure, at 0 K", "program": "The DFT code, with our own scripts for that structure, the path, the branch and the barrier", "known_error": "In our tests on 22 ferroelectric phases, the polarisation at 0 K was typically 28% from the one measured at finite temperature and usually too high, by half or more in all five with barriers under 5 meV per atom. At worst it was 6.6 times the measured one in SrBi₂Ta₂O₉ and 3.5 times in Sn₂P₂S₆, or 1.9 and 2.3 times other published values, which we took up only after seeing those misses. No measurement tests the barrier or the field."}, "notes": ["The polarisation is the change from the reference, a non-polar structure halfway to the reversed crystal, on the one branch that the Berry phase follows over 7 points of a path from there to the crystal, which are interpolated and not relaxed. It is the charge that this route carries, and one that moves other atoms, or turns whole molecules, can give another size or the opposite sign.", "The reference was relaxed with its symmetry held, and is given with its own axes, origin and order of sites.", "The shifts of the crystal's sites run from the reference to the crystal, and are measured from the mean of the O atoms.", "The reference is the top of the path. Another route could be easier.", "The ideal field comes from the path's steepest slope of the energy against the polarisation, with the whole crystal turning over at once. Real crystals switch at far lower fields, by moving the walls between domains, if they don't break down first.", "Of six far references that were found, DFT was given only the two that a learned potential, PET-OMat, chose after relaxing each itself. No value here is the potential's.", "References were sought only in the crystal's primitive cell. An antipolar order that needs a larger cell wasn't tried, and could lie far lower, even below the crystal.", "Beside a near reference, a far one is taken for the top of the polar well only where a firm path with a low barrier leads to it.", "The remaining notes are on the crystal's structure and ground state.", "The gap in r²SCAN is typically 20 to 30% too narrow, by our tests."], "caution": "Some of these results are doubtful; see the notes after them.", "values": {"spontaneous_polarisation_μC_per_cm2": 93.4, "switching_barrier_upper_bound_meV_per_atom": 134, "polar_well_depth_upper_bound_meV_per_atom": 134, "ideal_switching_field_upper_bound_MV_per_cm": 39.8, "its_components_along_the_axes_μC_per_cm2": {"c": 93.4}, "quanta_between_branches_μC_per_cm2": {"c": 51.9}, "shifts_along_the_polarisation_Å": {"Mg": 0.49, "Be": 0.56, "O1": -0.15, "O2": 0.15}, "reference_band_gap_eV": 4.42, "reference_energy_above_the_crystal_meV_per_atom": 134, "reference_structure": {"space_group": "Pnma", "cell": {"a": 5.198, "b": 4.383, "c": 6.316}, "sites": [["Mg", "4c", 0.0893, 0.25, 0.123], ["Be", "4c", 0.0711, 0.25, 0.6265], ["O", "4c", 0.3954, 0.25, 0.6511], ["O", "4c", 0.4514, 0.25, 0.0996]]}}, "structure": {"cell": {"a": 5.135, "b": 6.017, "c": 4.679}, "sites": [["Mg", "4a", 0.099, 0.1213, 0], ["Be", "4a", 0.0703, 0.6247, 0.0152], ["O", "4a", 0.0468, 0.5982, 0.3634], ["O", "4a", 0.1083, 0.1504, 0.4261]], "relaxed_in": "r²SCAN", "starting_structure": "a calculated one from the Alexandria database"}, "ground_state": {"method": "r²SCAN", "program": "dft", "energy_above_hull_meV_per_atom": 103, "magnetic_order": "none"}, "notes_on_the_results": {"notes": ["The path has a gap at every point that was calculated.", "Another reference, in space group I4_1/amd, lies 252 meV per atom above the crystal. Its unrelaxed path's barrier is 252 meV per atom. It gives the same polarisation.", "The search went on to far references, which take a large shear, or a shift of over 1.2 Å for some atom or 0.56 Å as a root mean square. Their paths' values are printed only for comparison, since a real crystal may well not switch by so long a route.", "A far one, in space group C222_1, lies 149 meV per atom above the crystal. Its unrelaxed path's barrier is 250 meV per atom, and it carries 10.3 μC/cm².", "A far one, in space group C222_1, lies 78.8 meV per atom above the crystal. Its unrelaxed path's barrier is 283 meV per atom, and it carries 62.2 μC/cm²."]}, "run_times": {"this_property": ["r²SCAN relaxation, 8 runs (16 atoms): from 6 s (64 k-points, 2 steps) to 22 s (75 k-points, 11 steps) on 4 vCPUs (AMD EPYC), summing to 99 s.", "r²SCAN single point, 5 runs: from 5 s (8 atoms, 600 k-points) to 17 s (16 atoms, 288 k-points) on 4 vCPUs (AMD EPYC), summing to 57 s.", "r²SCAN single point with band energies, 3 runs (16 atoms): from 6 s (72 k-points, bands at 102 k-points) to 9 s (75 k-points, bands at 91 k-points) on 16 vCPUs, summing to 24 s.", "r²SCAN single point with band energies, 5 runs: from 5 s (8 atoms, 128 k-points, bands at 90 k-points) to 8 s (16 atoms, 75 k-points, bands at 4 k-points) on 4 vCPUs (AMD EPYC), summing to 32 s.", "r²SCAN single point with Berry-phase polarisation, 35 runs (16 atoms): from 14 s (144 k-points) to 42 s (150 k-points) on 4 vCPUs (AMD EPYC), summing to 19 min.", "The learned potential PET-OMat, screening of polarisation-switching paths (16 atoms, 6 paths): 37 s on 4 vCPUs (AMD EPYC).", "Together these used 98 vCPU-minutes."]}}